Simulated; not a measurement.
{"material": "amorphous Zr₀.₉P₀.₁O₂.₀₅ on Si", "family": "amorphous insulators on silicon, germanium and other cubic channels", "design": {"channel": "Si", "host": "Zr", "guest": "P", "share": 0.1, "nitrogen": 0}, "what": "one cell of amorphous Zr₀.₉P₀.₁O₂.₀₅", "formula": "Zr31O72P4", "method": "Quenched from the melt with the learned potential PET-MAD, which also gave the vibrations, and relaxed with its cell in r²SCAN (our DFT code). The gap with vibrations is from one snapshot, so its difference from the gap at rest is noisy. A gap is at Γ. It passes over one filled level for every 20 anions, and up to as many empty ones that are spread over fewer than ten atoms. The optical permittivity is from r²SCAN in VASP.", "check_against_measurements": {"summary": "This method failed its check, against internal photoemission from one group on 12 channels and photoemission from seven groups on silicon. Between channels, a change in the insulator's conduction edge over the channel's valence edge was 0.68 eV off (root mean square), where 0.5 was allowed and predicting no change gives 0.70. A change of insulator was 0.69 eV off for electrons, against 0.64, and 0.87 for holes, against 0.92. Without silica, both were about twice as far off as predicting no change. Against internal photoemission, the conduction edges of insulators other than silica lay 0.5 eV too low on silicon, on average, and 0.5 eV too high on germanium. Barriers for holes were 0.7 eV too high on average, and Al₂O₃'s and HfO₂'s on silicon 0.9 to 2.3 eV too high. Nine of the alloy channels weren't compared, SiGe among them. The channel's gap, which the barrier for electrons subtracts, is unchecked, as are the density, the permittivity and the bonds.", "properties": {}}, "caveats": ["By our own rule, a cell is partly crystallised if its cations' strongest Bragg peak is over half a perfect crystal's. Glassy ones have 0.15 to 0.4 of it, and some lie between.", "The hybrid's gaps of these glasses can miss those of real films by about 2 eV either way. Silica's is 9.9 eV against a measured 8.9 (Afanas'ev and Stesmans, 2000)."], "quench_ps": 14.1, "partly_crystallised": false, "density_g_cm3": 4.867, "optical_permittivity_zz": 4.12, "gap_ev": {"r2scan": 4.469, "hse06": 5.284, "dielectric_dependent_pbe0": 5.982, "dielectric_dependent_pbe0_with_vibrations": 5.845}, "cations": {"P": {"anions_around": 4.0, "median_bond_angstrom": 1.536}, "Zr": {"anions_around": 6.645, "median_bond_angstrom": 2.131}}, "largest_force_left_ev_angstrom": 0.055, "structure_from_learned_potential": {"lattice_angstrom": [[11.201, 0.0, 0.0], [0.0, 11.201, 0.0], [0.0, 0.0, 11.201]], "sites_fractional": [["Zr", 0.7708, 0.0927, 0.9431], ["O", 0.8345, 0.561, 0.3715], ["O", 0.3186, 0.433, 0.8864], ["Zr", 0.4887, 0.3226, 0.8948], ["O", 0.2284, 0.8154, 0.8856], ["O", 0.3908, 0.0958, 0.1405], ["O", 0.1304, 0.8351, 0.5988], ["O", 0.8718, 0.9315, 0.9563], ["O", 0.0331, 0.0052, 0.4472], ["O", 0.942, 0.7078, 0.6579], ["O", 0.4322, 0.7365, 0.8434], ["O", 0.5193, 0.5112, 0.8544], ["O", 0.5032, 0.3869, 0.0766], ["O", 0.6372, 0.6571, 0.4759], ["Zr", 0.0159, 0.1582, 0.7555], ["P", 0.4723, 0.051, 0.5176], ["Zr", 0.1873, 0.6591, 0.3417], ["O", 0.6461, 0.0986, 0.3], ["Zr", 0.3132, 0.8293, 0.5321], ["Zr", 0.7597, 0.0767, 0.6405], ["O", 0.2932, 0.7114, 0.6729], ["Zr", 0.9972, 0.2212, 0.1024], ["Zr", 0.1204, 0.7112, 0.74], ["O", 0.8362, 0.2756, 0.369], ["O", 0.2248, 0.8442, 0.3719], ["O", 0.0187, 0.8159, 0.8434], ["O", 0.2714, 0.2736, 0.2021], ["Zr", 0.994, 0.1865, 0.4119], ["O", 0.4827, 0.9548, 0.4221], ["O", 0.3645, 0.4195, 0.4066], ["O", 0.5973, 0.4066, 0.4519], ["O", 0.0035, 0.1084, 0.2471], ["Zr", 0.8129, 0.611, 0.5513], ["Zr", 0.8118, 0.3632, 0.7135], ["O", 0.1791, 0.5271, 0.7048], ["Zr", 0.3706, 0.563, 0.7574], ["O", 0.5253, 0.5429, 0.241], ["O", 0.1711, 0.1249, 0.0739], ["O", 0.6907, 0.823, 0.2888], ["Zr", 0.2117, 0.3858, 0.3352], ["P", 0.5895, 0.4636, 0.1495], ["O", 0.9162, 0.4538, 0.5811], ["P", 0.2655, 0.1383, 0.1747], ["Zr", 0.221, 0.4977, 0.0203], ["Zr", 0.7377, 0.9865, 0.2016], ["Zr", 0.4787, 0.0434, 0.9928], ["O", 0.9902, 0.3451, 0.7667], ["Zr", 0.4879, 0.552, 0.4238], ["O", 0.3665, 0.1829, 0.922], ["O", 0.6226, 0.3318, 0.7618], ["Zr", 0.6861, 0.5742, 0.8761], ["Zr", 0.3066, 0.1231, 0.7629], ["Zr", 0.5321, 0.3325, 0.6095], ["O", 0.1321, 0.2878, 0.4712], ["Zr", 0.652, 0.8397, 0.4742], ["O", 0.8428, 0.7705, 0.454], ["O", 0.0323, 0.7484, 0.3222], ["O", 0.4925, 0.8084, 0.5949], ["O", 0.875, 0.3595, 0.089], ["O", 0.6605, 0.7526, 0.8568], ["O", 0.6752, 0.3798, 0.2256], ["O", 0.0871, 0.3794, 0.0291], ["O", 0.3231, 0.6589, 0.0166], ["O", 0.7008, 0.9824, 0.8003], ["O", 0.9179, 0.9783, 0.6997], ["O", 0.8985, 0.8972, 0.2217], ["O", 0.5993, 0.1808, 0.9479], ["O", 0.5756, 0.0268, 0.6095], ["O", 0.8077, 0.4336, 0.8815], ["Zr", 0.8349, 0.8185, 0.8164], ["O", 0.152, 0.0398, 0.814], ["O", 0.7258, 0.5363, 0.6916], ["O", 0.2275, 0.0684, 0.2852], ["O", 0.17, 0.2346, 0.6941], ["O", 0.1339, 0.5264, 0.4452], ["O", 0.3515, 0.0294, 0.5845], ["O", 0.9779, 0.1302, 0.9395], ["O", 0.9316, 0.186, 0.5883], ["O", 0.6993, 0.2403, 0.5683], ["O", 0.2144, 0.5343, 0.2125], ["O", 0.3527, 0.6758, 0.4317], ["O", 0.4861, 0.182, 0.4783], ["O", 0.8171, 0.1865, 0.7863], ["O", 0.8553, 0.6556, 0.9092], ["O", 0.7873, 0.9869, 0.4883], ["Zr", 0.0665, 0.9471, 0.9548], ["Zr", 0.9428, 0.5063, 0.9854], ["O", 0.6668, 0.5401, 0.0661], ["O", 0.4011, 0.8714, 0.0222], ["O", 0.4407, 0.9911, 0.8166], ["O", 0.119, 0.8849, 0.1075], ["Zr", 0.8704, 0.4266, 0.255], ["O", 0.8215, 0.1284, 0.1112], ["Zr", 0.092, 0.3995, 0.6197], ["Zr", 0.6625, 0.2529, 0.377], ["Zr", 0.0869, 0.9359, 0.2742], ["P", 0.3447, 0.7743, 0.9469], ["O", 0.4558, 0.5039, 0.615], ["O", 0.407, 0.269, 0.7165], ["O", 0.7252, 0.8167, 0.6465], ["O", 0.1, 0.5885, 0.9279], ["Zr", 0.9542, 0.8823, 0.55], ["O", 0.9136, 0.584, 0.1535], ["O", 0.6435, 0.9786, 0.0496], ["Zr", 0.8578, 0.726, 0.2717], ["Zr", 0.5582, 0.8623, 0.7517], ["O", 0.0282, 0.3369, 0.2696]]}, "structure_after_r2scan": {"lattice_angstrom": [[11.266, -0.014, -0.182], [-0.014, 11.077, -0.092], [-0.182, -0.092, 11.223]], "sites_fractional": [["Zr", 0.7762, 0.0996, 0.9482], ["O", 0.8269, 0.5576, 0.3654], ["O", 0.3194, 0.4383, 0.8837], ["Zr", 0.49, 0.3262, 0.8919], ["O", 0.2309, 0.818, 0.8902], ["O", 0.3988, 0.1124, 0.1405], ["O", 0.1278, 0.8362, 0.6019], ["O", 0.8778, 0.936, 0.956], ["O", 0.0271, 0.0045, 0.4465], ["O", 0.9396, 0.7074, 0.6564], ["O", 0.435, 0.7414, 0.85], ["O", 0.52, 0.5151, 0.8525], ["O", 0.4905, 0.3932, 0.0741], ["O", 0.6346, 0.6572, 0.476], ["Zr", 0.0166, 0.1596, 0.7596], ["P", 0.4711, 0.0508, 0.518], ["Zr", 0.1831, 0.6558, 0.343], ["O", 0.6368, 0.0992, 0.2915], ["Zr", 0.3115, 0.827, 0.5375], ["Zr", 0.7584, 0.0713, 0.6431], ["O", 0.2923, 0.7143, 0.6775], ["Zr", 0.0148, 0.227, 0.1055], ["Zr", 0.1193, 0.7128, 0.7409], ["O", 0.8304, 0.2705, 0.3633], ["O", 0.2195, 0.8405, 0.3803], ["O", 0.0206, 0.8174, 0.8433], ["O", 0.2394, 0.2539, 0.2057], ["Zr", 0.988, 0.1865, 0.4128], ["O", 0.4849, 0.9532, 0.4229], ["O", 0.3654, 0.4136, 0.3965], ["O", 0.5955, 0.4064, 0.4536], ["O", 0.025, 0.1112, 0.2488], ["Zr", 0.8117, 0.6062, 0.5465], ["Zr", 0.8138, 0.3612, 0.7102], ["O", 0.177, 0.5291, 0.7044], ["Zr", 0.3709, 0.5649, 0.7552], ["O", 0.526, 0.5469, 0.2409], ["O", 0.1798, 0.0998, 0.0621], ["O", 0.6895, 0.8227, 0.2865], ["Zr", 0.2066, 0.3817, 0.3363], ["P", 0.5839, 0.4653, 0.1478], ["O", 0.9144, 0.4511, 0.5778], ["P", 0.2678, 0.1215, 0.1701], ["Zr", 0.2281, 0.503, 0.0201], ["Zr", 0.7375, 0.988, 0.2022], ["Zr", 0.4831, 0.0509, 0.9946], ["O", 0.9921, 0.3501, 0.7694], ["Zr", 0.4854, 0.5506, 0.4219], ["O", 0.3678, 0.1873, 0.9199], ["O", 0.625, 0.3363, 0.7631], ["Zr", 0.6893, 0.5721, 0.8725], ["Zr", 0.3052, 0.124, 0.7616], ["Zr", 0.533, 0.3327, 0.6102], ["O", 0.1309, 0.2841, 0.4715], ["Zr", 0.6503, 0.8407, 0.4706], ["O", 0.8379, 0.7689, 0.4546], ["O", 0.027, 0.7444, 0.3296], ["O", 0.4915, 0.8081, 0.5974], ["O", 0.8808, 0.3537, 0.0801], ["O", 0.665, 0.751, 0.8487], ["O", 0.6669, 0.3748, 0.221], ["O", 0.0956, 0.3804, 0.0331], ["O", 0.3291, 0.6644, 0.0225], ["O", 0.7028, 0.9868, 0.8056], ["O", 0.9197, 0.9805, 0.6983], ["O", 0.8965, 0.8976, 0.2275], ["O", 0.6031, 0.1888, 0.9516], ["O", 0.5718, 0.0315, 0.6151], ["O", 0.8117, 0.4349, 0.8794], ["Zr", 0.8377, 0.8214, 0.8175], ["O", 0.1534, 0.0415, 0.8131], ["O", 0.7273, 0.5363, 0.6877], ["O", 0.2443, 0.0367, 0.2707], ["O", 0.1691, 0.2374, 0.6973], ["O", 0.1357, 0.5233, 0.4459], ["O", 0.3507, 0.0296, 0.5808], ["O", 0.9819, 0.136, 0.9428], ["O", 0.934, 0.1911, 0.5904], ["O", 0.7004, 0.2403, 0.57], ["O", 0.214, 0.531, 0.2136], ["O", 0.3494, 0.6721, 0.4354], ["O", 0.4841, 0.1818, 0.4773], ["O", 0.8197, 0.1874, 0.7866], ["O", 0.8576, 0.6571, 0.9114], ["O", 0.7813, 0.9923, 0.4828], ["Zr", 0.0723, 0.9482, 0.9602], ["Zr", 0.9477, 0.5077, 0.9847], ["O", 0.664, 0.5366, 0.0659], ["O", 0.403, 0.8808, 0.0276], ["O", 0.4428, 0.9939, 0.819], ["O", 0.1076, 0.8708, 0.1107], ["Zr", 0.8594, 0.4224, 0.2453], ["O", 0.8298, 0.1249, 0.1188], ["Zr", 0.0893, 0.3968, 0.621], ["Zr", 0.6587, 0.2503, 0.3783], ["Zr", 0.086, 0.9309, 0.2767], ["P", 0.349, 0.7791, 0.9513], ["O", 0.4522, 0.5031, 0.6128], ["O", 0.4093, 0.2694, 0.7151], ["O", 0.7256, 0.8343, 0.6444], ["O", 0.1032, 0.5898, 0.9286], ["Zr", 0.9542, 0.8807, 0.5494], ["O", 0.9105, 0.5816, 0.1522], ["O", 0.6478, 0.981, 0.0457], ["Zr", 0.8541, 0.7243, 0.2714], ["Zr", 0.5596, 0.8664, 0.7529], ["O", 0.0188, 0.3429, 0.2734]]}, "run_times": ["r²SCAN and HSE06 on the channel's crystal in our DFT code (8 atoms): 26 s on 16 vCPUs (Intel Xeon).", "melt, quench and vibrations of the glass with PET-MAD, 6 runs (107 atoms): 3,050 to 3,135 s each on 4 vCPUs (AMD EPYC).", "r²SCAN relaxation of the glass in our DFT code, 6 runs (107 atoms): 244 to 1,217 s each on 16 vCPUs (AMD EPYC, Intel Xeon).", "levels of the glass in our DFT code, once with HSE06 and twice with dielectric-dependent PBE0, 6 runs (107 atoms): 232 to 484 s each on 16 vCPUs (AMD EPYC, Intel Xeon).", "melt and quench of the insulator on the channel with PET-MAD, 10 runs (217 atoms): 578 to 1,418 s each on 16 vCPUs (AMD EPYC, Intel Xeon).", "r²SCAN relaxation of the stack in our DFT code, 10 runs (217 atoms): 130 to 360 s each on 16 vCPUs (AMD EPYC, Intel Xeon)."]}